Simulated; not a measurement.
{"formula": "K2CrHf2S6", "space_group": "C2/m", "property": "Bader charges", "method": {"name": "r²SCAN, with Bader's analysis of the density", "program": "our DFT code", "known_error": "In our tests on over 100 crystals, our DFT code's and VASP's mean charges of an element differed by 0.01 e in the median, and by about 0.3 e at most, in perchlorates, where our DFT code's match a calculation with all the electrons."}, "notes": ["A Bader charge is not an oxidation state: in a salt it's usually smaller, and in an alloy it also counts how the atoms share the space.", "Our own script averages the atoms' charges, and gives any maximum of the density on a bond between two like atoms of a non-metal or metalloid to those atoms.", "The values leave out spin–orbit coupling.", "The remaining notes are on the crystal's structure and ground state.", "r²SCAN can choose the wrong magnetic order, or give one to a crystal that really has none."], "caution": "The crystal's structure or ground state is in some doubt; see the notes after the results.", "values": {"mean_charges_e": {"K": 0.83, "Cr": 1.28, "Hf": 2.26, "S": -1.24}, "mean_basin_volumes_Å3": {"K": 21.4, "Cr": 11.5, "Hf": 12.2, "S": 29.9}}, "structure": {"cell": {"a": 6.371, "b": 11.167, "c": 7.765, "beta": 105.42}, "sites": [["K", "4g", 0, 0.1614, 0], ["Cr", "2c", 0, 0, 0.5], ["Hf", "4h", 0, 0.33, 0.5], ["S", "4i", 0.2673, 0, 0.3194], ["S", "8j", 0.2369, 0.1699, 0.6929]], "relaxed_in": "r²SCAN", "starting_structure": "a calculated one from the Alexandria database"}, "ground_state": {"method": "r²SCAN", "program": "our DFT code", "energy_above_hull_meV_per_atom": 0, "magnetic_order": "antiferromagnetic"}, "notes_on_the_results": {"notes": ["The basins leave out 3% of the cell, where the density is under 0.001 electrons per bohr³.", "The remaining notes are on the crystal's structure and ground state.", "Without a U, the gap in r²SCAN of a compound with moments on an open d shell can be several times too narrow."]}, "run_times": {"this_property": ["Our DFT code, r²SCAN single point with Bader charges (22 atoms, 80 k-points, spin-polarised): 91 s on 16 vCPUs (Intel Xeon)."]}}